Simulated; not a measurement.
{"formula": "Hf4AlC2Sb", "space_group": "P-6m2", "property": "Bader charges", "method": {"name": "r²SCAN, with Bader's analysis of the density", "program": "our DFT code", "known_error": "In our tests on over 100 crystals, our DFT code's and VASP's mean charges of an element differed by 0.01 e in the median, and by about 0.3 e at most, in perchlorates, where our DFT code's match a calculation with all the electrons."}, "notes": ["Sites are numbered by element in the order of the structure's list, and are given only where an element's atoms differ by 0.05 e or more.", "A Bader charge is not an oxidation state: in a salt it's usually smaller, and in an alloy it also counts how the atoms share the space.", "Our own script averages the atoms' charges, and gives any maximum of the density on a bond between two like atoms of a non-metal or metalloid to those atoms.", "Electrons between the atoms, as in an electride, count as an atom's unless the density has a maximum there.", "The values leave out spin–orbit coupling."], "structure": {"cell": {"a": 3.328, "c": 14.108}, "sites": [["Hf", "2g", 0, 0, 0.3373], ["Hf", "2h", "1/3", "2/3", 0.1633], ["Al", "1a", 0, 0, 0], ["C", "2i", "2/3", "1/3", 0.2514], ["Sb", "1d", "1/3", "2/3", 0.5]], "relaxed_in": "r²SCAN", "starting_structure": "a calculated one from the Open Quantum Materials Database"}, "values": {"mean_charges_e": {"Hf": 1.62, "Al": -0.9, "C": -2.27, "Sb": -1.04}, "charges_of_unlike_sites_e": {"Hf1": 1.67, "Hf2": 1.56}, "mean_basin_volumes_Å3": {"Hf": 13.9, "Al": 24.6, "C": 14.2, "Sb": 26.8}}, "ground_state": {"method": "r²SCAN", "program": "our DFT code", "energy_above_hull_meV_per_atom": 44, "magnetic_order": "none"}, "run_times": {"this_property": ["Our DFT code, r²SCAN single point with Bader charges (8 atoms, 900 k-points): 42 s on 4 vCPUs (AMD EPYC)."]}}